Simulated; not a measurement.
{"formula": "CaGe(PO4)2", "space_group": "C2/m", "property": "surface energy and band edges", "of": {"face": "(1 1 -2)", "termination": "O, with O at 0.55 Å beneath it as cut"}, "method": {"name": "r²SCAN on a slab, with HSE06 for the band edges that are marked so", "program": "dft", "known_error": "In our tests on ten faces, ionisation energies were on average 0.4 eV off in HSE06 and 0.8 in r²SCAN, and up to 1.1 and 1.7 too low (MgO), and seven faces' affinities 0.3 and 0.4 eV off on average, and up to 0.9 and 1.2; the surface energy is untested."}, "notes": ["The band edges are the crystal's own, and leave out the face's states in the gap.", "The cut isn't flat, but goes round some atoms.", "The cut breaks 7.9 Ca–O (2.38 to 2.47 Å) and 4.0 Ge–O (1.90 Å) bonds per nm², besides 4.0 Ca–O (3.06 Å) contacts, for the two new faces together.", "The slab is bare and stoichiometric. A learned potential (PET-OMat) chose its cut and starting positions, from which r²SCAN relaxed it, with its middle held. A reconstruction may have been missed.", "The remaining notes are on the crystal's structure and ground state.", "A measured crystal that otherwise matches it is reported with a distortion to a lower symmetry, which the calculated one lacks.", "The gap in r²SCAN is typically 20 to 30% too narrow, by our tests."], "values": {"surface_energy_J_per_m2": 0.72, "ionisation_energy_eV": 8.18, "electron_affinity_eV": 3.1, "ionisation_energy_hse06_eV": 9.04, "electron_affinity_hse06_eV": 2.77, "gap_at_face_eV": 4.29, "filled_surface_states_above_valence_top_eV": 0.49, "empty_surface_states_below_conduction_bottom_eV": 0.3, "tensile_surface_stress_averaged_over_directions_N_per_m": 1.8, "outer_atoms_move_out_from_slab_middle_A": {"O": -0.18}}, "structure": {"cell": {"a": 7.742, "b": 5.112, "c": 6.992, "beta": 92.7}, "sites": [["Ca", "2a", 0, 0, 0], ["Ge", "2c", 0, 0, 0.5], ["P", "4i", 0.3635, 0, 0.7167], ["O", "4i", 0.2338, 0, 0.5452], ["O", "4i", 0.2937, 0, 0.913], ["O", "8j", 0.0208, 0.2514, 0.3021]], "relaxed_in": "r²SCAN", "starting_structure": "a calculated one from the Open Quantum Materials Database", "slab": {"atoms": 72, "thickness_A": 16.4, "surface_cell": {"a": 4.64, "b": 10.96, "gamma": 96.7}}}, "ground_state": {"method": "r²SCAN", "program": "dft", "energy_above_hull_meV_per_atom": 0, "magnetic_order": "none"}, "run_times": {"this_property": ["The learned potential PET-OMat, first guess at the structure, which DFT may not use (12 atoms): 11 s on 4 vCPUs (AMD EPYC).", "The learned potential PET-OMat, screening and relaxations of candidate slabs, 3 runs (at most 128 atoms): from 2.4 min (1 face) to 15 min (12 faces) on 16 vCPUs (AMD EPYC), summing to 21 min.", "r²SCAN relaxation in a fixed cell, 6 runs (8 k-points, cell with vacuum): from 16 s (48 atoms, 5 steps) to 81 s (72 atoms, 7 steps) on 16 vCPUs, summing to 4.0 min.", "r²SCAN single point, 10 runs: from 7 s (24 atoms, 60 k-points) to 63 s (72 atoms, 15 k-points, cell with vacuum) on 16 vCPUs, summing to 3.5 min.", "r²SCAN single point, 2 runs (12 atoms): 11 s (90 k-points) and 19 s (80 k-points) on 4 vCPUs.", "r²SCAN single point with band energies, 3 runs (cell with vacuum): from 41 s (72 atoms, 10 k-points, bands at 22 k-points) to 2.2 min (84 atoms, 8 k-points, bands at 18 k-points) on 16 vCPUs, summing to 4.2 min.", "r²SCAN single point with band energies, 2 runs (12 atoms, 48 k-points, bands at 1 k-point): 9 to 10 s each on 4 vCPUs (Intel Xeon).", "HSE06 single point with band energies (12 atoms, 48 k-points, bands at 1 k-point): 9 s on 16 vCPUs (Intel Xeon).", "HSE06 single point, 3 runs (6 k-points, cell with vacuum): from 34 s (48 atoms) to 68 s (60 atoms) on 16 vCPUs (AMD EPYC), summing to 2.5 min.", "Together these used 9.6 vCPU-hours.", "These runs were for 3 cuts of its faces together."]}}